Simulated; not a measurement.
{"step": "CH2* → CH* + H*", "face": "MnP-type RhSi(011)", "about": "Part of a network of reactions for the thermal atomic layer deposition of RhSi on itself. The slab was cut from the crystal at rev-vdW-DF2's lattice (a = 5.570, b = 3.107, c = 6.393 Å), and is 7.0 Å thick, with its lowest 50% of atoms held and Si outermost. In rev-vdW-DF2 it had the lowest surface energy of 38 endings of 9 low-index faces that aren't polar, each in its smallest cell, at chemical potentials midway between those of the film's equilibria with its two neighbouring solids. In rev-vdW-DF2's tests of this slab with Cl, CO and an adatom, a finer k-mesh than the energies' moved an energy of adsorption by up to 0.02 eV (1.2%), and more held layers by 0.05 eV (3.8%), where the percentages are of those energies' mean size. The film is taken to be this form of the crystal, though it may grow in another, or be amorphous.", "method": "Plane-wave PAW DFT in our DFT code. rev-vdW-DF2 made the structures and vibrations, from starts that learned potentials proposed, and r²SCAN+rVV10, optB88-vdW and RPBE are single points on those structures. optB88-vdW is close kin to rev-vdW-DF2, so their agreement shows little, and RPBE has no dispersion, so it binds large fragments too weakly. A star marks what is adsorbed. Each fragment is alone in its cell on a clean face, where a film that grows is crowded and rough. Energies are electronic, with no zero-point energy unless they say so. The slab is Rh48Si48, with its lowest 48 atoms held, in a cell of 1.58 nm² by 22.5 Å, with a dipole correction. Its k-mesh is 2×2 shifted for structures and 2×2 shifted for energies, which are extrapolated from a Gaussian smearing of 0.2 eV. Each energy had a search for lower electronic states. rev-vdW-DF2's also tested for a magnet, and the other methods have spin only where it found one. Wavenumbers are with the slab held still, so by the reduced mass the stretch of a bond to one of its atoms is too low, by up to about half where that atom is much the lighter. Reactants and products are each at their lowest found, and apart, from runs that aren't among those timed here. Atoms count as bonded within 1.22 times the sum of their covalent radii plus 0.1 Å, and hollows of different stacking aren't told apart.", "search": "The learned potential PET-MAD began 18 scans and 40 guesses with the bonds half made, and refined the lowest, which it also tried at 24 other places. Another learned potential climbed from 32 copies of the lowest tops. DFT tried 2 of the lowest paths, and a lower one may exist. Moves between sites and conformers are taken to be faster than the step. One calculator jumped between all these structures, which is the likely cause of any warning on its trajectory's energy.", "known_errors": ["Against 15 barriers of small molecules on Ru, Rh, Ir and NiAl, derived from measurements (three are those of functionals that match molecular beams, one of them RPBE), the mean absolute error was 0.41 eV (46% of the mean size) in rev-vdW-DF2, 0.50 (55%) in r²SCAN+rVV10, 0.35 (39%) in optB88-vdW and 0.16 (18%) in RPBE. On average rev-vdW-DF2 put the 7 from the gas 0.56 eV (77%) too low, the 5 splittings on the surface 0.29 eV (31%) too low and the 3 recombinations 0.28 eV (22%) too high. In rev-vdW-DF2, 29 differences between them of over 0.2 eV (0.87 on average) were 58% off, and 86% had the right sign. So rev-vdW-DF2 missed our pass mark (0.2 eV and 25%, with differences under 50% off and 85% right in sign). RPBE met it. Trends between faces are barely tested. No measured case had a halogen, a precursor or a large ligand, or was on Mo or a silicide.", "A random 162 steps were searched again on PET-MAD alone, about three times as hard and from another seed. In rev-vdW-DF2 its top was over 0.1 eV lower (about 14% of a typical barrier) in 24, and that much higher in 11. Only 10 of the lower ones were converged saddles that lead to the products, and those were at most 0.5 eV lower.", "As a test of the program alone, VASP made r²SCAN+rVV10 single points on the same structures for 1099 steps of smaller fragments without spin. Its barriers differed from our DFT code's by a mean 0.004 eV (0.6% of their mean size), and by at most 0.03."], "outcome": "The top is a saddle that was converged on DFT's forces, with a negative curvature along its mode. DFT relaxations from its two sides gave the structures before and after it. Those could stop at 0.05 eV/Å, so either may be a shelf and no true minimum.", "top_above_the_reactants_eV": {"rev-vdW-DF2": 1.33, "r²SCAN+rVV10": 1.4, "optB88-vdW": 1.42, "RPBE": 1.43, "range": "0.10 eV, 7% of their mean size (0.09 eV without RPBE)"}, "reaction_energy_eV": {"rev-vdW-DF2": 0.77, "r²SCAN+rVV10": 0.74, "optB88-vdW": 0.81, "RPBE": 0.74, "range": "0.07 eV, 9% of their mean size (0.07 eV without RPBE)", "signs": "agree"}, "rates": {"about": "By transition-state theory, at kT/h over the highest in free energy of the top and the two sides, with no tunnelling, diffusion or count of equivalent paths. Where two fragments meet, a constant is per site, and is to be multiplied by both coverages. The adsorbate's atoms vibrate harmonically on a rigid slab, with imaginary modes and those under 50 cm⁻¹ raised to that, which understates the entropy of what is loosely bound.", "°C": [200, 300, 400], "forward": {"rev-vdW-DF2_zero_point_change_to_the_top_eV": -0.15, "rev-vdW-DF2_prefactor_over_the_top_at_300_°C_per_s": "7.7e+12", "log10_rate_constant_per_s": {"rev-vdW-DF2": [0.3, 2.5, 4.1], "r²SCAN+rVV10": [-0.5, 1.9, 3.6], "optB88-vdW": [-0.8, 1.7, 3.4], "RPBE": [-0.9, 1.6, 3.3], "range": [1.2, 0.9, 0.8], "range_without_RPBE": [1.1, 0.8, 0.7]}}, "backward": {"rev-vdW-DF2_zero_point_change_to_the_top_eV": -0.03, "rev-vdW-DF2_prefactor_over_the_top_at_300_°C_per_s": "8.0e+12", "log10_rate_constant_per_s": {"rev-vdW-DF2": [7.2, 8.2, 9.0], "r²SCAN+rVV10": [6.1, 7.4, 8.2], "optB88-vdW": [6.6, 7.8, 8.6], "RPBE": [5.8, 7.0, 7.9], "range": [1.4, 1.2, 1.1], "range_without_RPBE": [1.1, 0.8, 0.8]}}}, "in_rev-vdW-DF2": {"apart": {"CH2*": "C to 1 Rh and 1 Si", "CH*": "C to 2 Rh and 2 Si", "H*": "H to 1 Si"}, "along_the_path": {"before": {"eV_against_the_top_on_the_structures_mesh": -0.82, "parting_C1–H2_Å": 1.1, "bonded": "C to 1 Rh and 1 Si"}, "top": {"eV_against_the_top_on_the_structures_mesh": 0.0, "parting_C1–H2_Å": 1.74, "bonded": "C to 2 Rh and 1 Si; H to 1 Rh"}, "after": {"eV_against_the_top_on_the_structures_mesh": -0.37, "parting_C1–H2_Å": 2.67, "bonded": "C to 2 Rh and 1 Si; H to 2 Rh"}}, "at_the_top": {"bonds_to_the_slab_Å": {"C1–Si(s)": [1.82], "C1–Rh(s)": [2.13, 2.16], "H2–Rh(s)": [1.64]}, "own_bonds_Å": {"C1–H3": 1.09}, "bader_charge_e": -0.93, "bader_charges_e": {"C1": -0.99, "H2": -0.03, "H3": 0.08}, "work_function_eV": {"clean": 4.84, "with_it": 4.75}, "d_band_centre_of_the_bonded_atoms_when_clean_eV": -2.06, "largest_move_of_a_slab_atom_Å": 0.42, "wavenumbers_cm-1": "769i 338 378 436 646 714 903 1837 3085", "structure_Å": "C1 0.00 0.00 0.92; H2 -0.16 1.73 0.95; H3 -0.56 0.02 1.85; Rh(s) -0.88 -0.98 -0.75; Rh(s) 0.59 1.52 -0.49; Si(s) 1.57 -0.72 0.34"}}, "run_times": ["a search for a fragment's poses with the learned potential PET-MAD (99 atoms): 173 s on 16 vCPUs (AMD EPYC).", "a search for a step's saddles with the learned potential PET-MAD (99 atoms): 1,282 s on 16 vCPUs (AMD EPYC).", "rev-vdW-DF2 search for a saddle and its ends in our DFT code, with the learned potential PET-MAD choosing the steps (99 atoms): 725 s on 16 vCPUs (AMD EPYC).", "rev-vdW-DF2 relaxation of a slab in our DFT code (96 atoms): 34 s on 16 vCPUs (AMD EPYC).", "rev-vdW-DF2 single point on a slab in our DFT code, with a search for lower electronic states, 3 runs (96 to 99 atoms): 20 to 310 s each on 16 vCPUs (AMD EPYC).", "r²SCAN+rVV10 single point on a slab in our DFT code, with a search for lower electronic states, 2 runs (96 to 99 atoms): 98 to 123 s each on 16 vCPUs (AMD EPYC).", "optB88-vdW single point on a slab in our DFT code, with a search for lower electronic states, 2 runs (96 to 99 atoms): 34 to 37 s each on 16 vCPUs (AMD EPYC).", "RPBE single point on a slab in our DFT code, with a search for lower electronic states, 2 runs (96 to 99 atoms): 19 to 24 s each on 16 vCPUs (AMD EPYC).", "searches for saddles and their ends with a learned potential, and not DFT (99 atoms): 18 s on one shared H100.", "rev-vdW-DF2 force constants of an adsorbate by finite differences in our DFT code (99 atoms): 308 s on 16 vCPUs (AMD EPYC)."]}